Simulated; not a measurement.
{"formula": "La6Ir4Pd", "space_group": "I-42m", "property": "relaxed structure and formation energy", "method": {"name": "r²SCAN", "program": "our DFT code", "known_error": "On alloys and other crystals with few anions or none in our tests, it missed measured formation enthalpies by 0.05 eV per atom and volumes by 1.5% on average. Its competing phases and elements may have used any of our builds. Put on one zero, their energies agreed within 0.13 meV per atom in nine of ten, but about one magnetic run in fifty ended in another state."}, "notes": ["A learned potential took the relaxation's first steps, and DFT finished it. No distortion of lower symmetry was looked for, except any that an order of spins or orbitals brings, so the crystal may be unstable against one.", "The values with spin–orbit coupling rest on a further run, with no atom moved. All the others leave it out. In our tests on six compounds, our DFT code and VASP differed by 0.01 eV per atom on average in the coupling's effect on the formation energy.", "The hull is built from a list of measured and predicted phases of these elements, in the same method. Most of those were relaxed by a learned potential and then loosely by DFT, which in a few left the potential's cell as it was.", "In our tests the cohesive energies of 22 transition metals missed by 0.4 eV per atom on average, and a compound carries its elements' errors in proportion.", "The states at the Fermi level are averaged over about 0.1 eV.", "A label such as La1 counts that element's sites, in the structure's order.", "The formation energy is relative to double hcp La, fcc Ir and fcc Pd (ferromagnetic in r²SCAN, unlike the real metal; the moments lower that metal by about 10 meV per Pd atom).", "Our list of phases has no other structure of this formula, so none was compared."], "structure": {"cell": {"a": 5.854, "c": 16.509}, "sites": [["La", "4c", 0, 0.5, 0], ["La", "8i", 0.2334, 0.2334, 0.3214], ["Ir", "8i", 0.2301, 0.2301, 0.1385], ["Pd", "2a", 0, 0, 0]], "relaxed_in": "r²SCAN", "before_relaxation": {"source": "a calculated one from the Alexandria database", "space_group": "I-42m", "cell": {"a": 5.876, "c": 16.583}, "sites": [["La", "4c", 0, 0.5, 0], ["La", "8i", 0.2358, 0.2358, 0.321], ["Ir", "8i", 0.2333, 0.2333, 0.1383], ["Pd", "2a", 0, 0, 0]]}}, "values": {"formation_energy_eV_per_atom": -0.713, "energy_above_hull_meV_per_atom": 80, "cohesive_energy_eV_per_atom": 5.82, "band_gap_eV": 0.0, "states_at_fermi_level_per_eV_per_atom": 0.57, "unenhanced_sommerfeld_coefficient_mJ_per_K2_per_mol_of_atoms": 1.33, "density_g_per_cm3": 10.03, "volume_Å3_per_atom": 25.72, "magnetic_order": "none", "formation_energy_with_spin_orbit_eV_per_atom": -0.684, "band_gap_with_spin_orbit_eV": 0.0, "states_at_fermi_level_with_spin_orbit_per_eV_per_atom": 0.57, "dimensions_of_bonding": 3, "is_polar": false, "nearest_neighbours_Å": {"La–Pd": 2.93, "Ir–Pd": 2.98, "La–Ir": 2.99}, "neighbours": {"La1": "2 Pd at 2.93 Å, 4 Ir at 3.09 Å and 4 La at 3.61 Å", "La2": "5 Ir (2 at 2.99, 1 at 3.02 and 2 at 3.03 Å), 7 La (2 at 3.61, 4 at 3.76 and 1 at 3.86 Å) and 1 Pd at 3.68 Å", "Ir": "1 Pd at 2.98 Å and 7 La at 2.99 to 3.09 Å", "Pd": "4 La at 2.93 Å and 4 Ir at 2.98 Å"}, "shortest_distances_of_other_pairs_Å": {"Ir–Ir": 3.81}, "lowest_mixture_of_other_formulas": [{"formula": "La4Ir3", "space_group": "I-43d", "share_of_atoms": 0.636, "formation_energy_eV_per_atom": -0.76, "structure_is_by_analogy": true}, {"formula": "La2IrPd", "space_group": "P2_1/m", "share_of_atoms": 0.364, "formation_energy_eV_per_atom": -0.851, "structure_is_from": "OQMD"}], "energy_above_that_mixture_meV_per_atom": 80}, "notes_on_the_results": {"notes": ["No lower state came from starting with parallel or opposed spins."]}, "run_times": {"relaxation_and_ground_state": ["The learned potential PET-MAD, first guess at the structure, which DFT may not use (11 atoms): 13 s on 4 vCPUs (Intel Xeon).", "Our DFT code, r²SCAN single point, 8 runs (11 atoms): from 14 s (147 k-points, light settings) to 33 s (147 k-points, spin-polarised, light settings) on 4 vCPUs, summing to 3.0 min.", "Our DFT code, r²SCAN single point, 4 runs (spin-polarised, light settings): from 21 s (11 atoms, 147 k-points) to 26 s (22 atoms, 72 k-points) on 16 vCPUs (AMD EPYC), summing to 93 s.", "Our DFT code, r²SCAN relaxation (11 atoms, 147 k-points, 6 steps): 16 s on 16 vCPUs (AMD EPYC).", "Our DFT code, r²SCAN single point with band energies (11 atoms, 147 k-points, bands at 87 k-points): 24 s on 16 vCPUs (Intel Xeon).", "Our DFT code, r²SCAN single point with density of states (11 atoms, 75 k-points, 600-point k-mesh for the density of states): 27 s on 4 vCPUs (AMD EPYC).", "Our DFT code, r²SCAN+SOC single point with density of states (11 atoms, 75 k-points, 600-point k-mesh for the density of states): 30 s on 16 vCPUs (AMD EPYC).", "Together these used 58 vCPU-minutes."]}}